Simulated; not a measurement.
{"material": "AlAs₀.₀₆₂₅P₀.₆₈₇₅Sb₀.₂₅/Ge on GaAs(110)", "family": "junctions between semiconductors of different families", "design": {"substrate": "GaAs", "face": "110", "first": "AlAs0.0625P0.6875Sb0.25", "second": "Ge"}, "junction": "AlAs₀.₀₆₂₅P₀.₆₈₇₅Sb₀.₂₅/Ge on GaAs(110)", "substrate": "GaAs", "face": "110", "method": "VASP. Each layer is strained to the substrate's lattice and relaxed in r²SCAN+rVV10. Its band edges are HSE06's, plus the shift that spin–orbit coupling gives the valence edge in r²SCAN. A superlattice of the two, relaxed in r²SCAN, lines them up. An alloy's conduction edge is the centre of its lowest unfolded valley. Its valence edge comes from the centre of its cell's three top levels, split again by the standard three-band formula, with its parents' calculated splitting under this strain and the cell's own strength of spin–orbit coupling.", "check_against_measurements": {"summary": "Against 14 measured junctions between families, the barrier for holes missed by 0.38 eV on average and by up to 0.75. Ten have germanium or its tin alloy as one side, six of them from one laboratory, and all ten steps came out too large in size. Only two join a III–V to a II–VI, and both came out about 0.2 eV too small. The other two, with silicon and copper chloride, came out 0.6 eV too small, and silicon-rich layers were left out of these rules after that was seen. Ten were measured on (001), where the offset depends on the interface's make-up, and all were calculated on (110). Barriers for electrons missed by 0.34 on average, their changes were no better than predicting none, and the gaps weren't scored.", "properties": {"barrier for holes": {"bar": "missed, with values 0.38 eV off on average against a bar of 0.34, though its error in a change is 0.17 where predicting no change has 0.49", "least_change_taken_as_resolved": "0.65 eV"}}, "failed": {"barrier for electrons": "an error in a change of 0.34 eV, against a bar of 0.17 and 0.33 for predicting no change"}}, "limits": "The atoms are at rest and the interfaces abrupt. Each layer is taken as coherent and uniform, whether or not it could be grown so. This method's gaps are mostly too small, by up to about 0.3 eV in cubic III–V compounds, 0.5 in cubic II–VI ones and 0.9 in ZnO, so it can close a narrow gap that is really open. Real interfaces between families mix and dope each other, which is left out. Against the centre of the top levels in cells of 256 atoms, in r²SCAN without spin–orbit coupling, an alloy's valence edge was mostly within 0.04 eV, but up to 0.12 too low in alloys of very unlike anions, whose highest, partly localised level lay up to 0.18 above it. The small cell also mixes the valleys, so the conduction edge can lie 0.3 eV above the cell's lowest level, and is then uncertain by about 0.1.", "definition": "A barrier is the step in energy that a carrier meets in passing from the first layer into the second, as the mean of the superlattice's two interfaces. For electrons it is the second layer's conduction edge less the first's, and for holes the first layer's valence edge less the second's.", "barriers_eV": {"HSE06": {"electrons": 0.223, "holes": -1.077}, "HSE06 with spin–orbit coupling": {"electrons": 0.223, "holes": -1.064}}, "alignment_as_calculated": "of type II, with electrons in the first layer and holes in the second, whose edges lie 0.49 eV apart (within the method's error of touching), though its smaller barrier is near enough to zero for the method's error to change the type", "first_layer": {"material": "AlAs0.0625P0.6875Sb0.25", "cell": "one special quasirandom structure of 32 atoms", "unstrained_a_by_Vegards_law_A": 5.651, "mean_strain_in_plane_percent": 0.0, "strain_along_growth_axis_percent": -0.07, "mean_tensile_stress_in_plane_GPa": 0.3, "mean_bond_lengths_A": {"Al–As": 2.467, "Al–P": 2.393, "Al–Sb": 2.603}, "band_gap_eV": {"HSE06": 1.66, "HSE06 with spin–orbit coupling": 1.553}, "HSE06_valleys_above_conduction_edge_eV": {"X": [0.03, 0.07, 0.0], "Δ": [0.18, 0.2, 0.13], "L": [1.0, 1.05, 1.0, 1.04], "Γ": [1.31]}, "splitting_of_top_two_valence_bands_from_its_parents_under_this_strain_eV": 0.0, "small_cells_own_highest_level_above_the_valence_edge_eV": 0.27, "structure_before_relaxing": {"cell_A": [[7.992, 0.0, 0.0], [0.0, 11.302, 0.0], [0.0, 0.0, 7.992]], "symbols": ["Al", "P", "Al", "As", "Al", "Sb", "Al", "P", "Al", "P", "Al", "Sb", "Al", "Sb", "Al", "P", "Al", "P", "Al", "P", "Al", "Sb", "Al", "P", "Al", "P", "Al", "P", "Al", "P", "Al", "P"], "positions_A": [[0.0, 0.0, 0.999], [0.0, 1.413, 2.997], [1.998, 2.826, 2.997], [1.998, 4.238, 0.999], [0.0, 0.0, 4.995], [0.0, 1.413, 6.993], [1.998, 2.826, 6.993], [1.998, 4.238, 4.995], [0.0, 5.651, 0.999], [0.0, 7.064, 2.997], [1.998, 8.476, 2.997], [1.998, 9.889, 0.999], [0.0, 5.651, 4.995], [0.0, 7.064, 6.993], [1.998, 8.476, 6.993], [1.998, 9.889, 4.995], [3.996, 0.0, 0.999], [3.996, 1.413, 2.997], [5.994, 2.826, 2.997], [5.994, 4.238, 0.999], [3.996, 0.0, 4.995], [3.996, 1.413, 6.993], [5.994, 2.826, 6.993], [5.994, 4.238, 4.995], [3.996, 5.651, 0.999], [3.996, 7.064, 2.997], [5.994, 8.476, 2.997], [5.994, 9.889, 0.999], [3.996, 5.651, 4.995], [3.996, 7.064, 6.993], [5.994, 8.476, 6.993], [5.994, 9.889, 4.995]]}, "structure_after_relaxing": {"cell_A": [[7.992, 0.0, 0.0], [0.0, 11.302, 0.0], [0.0, 0.0, 7.986]], "symbols": ["Al", "P", "Al", "As", "Al", "Sb", "Al", "P", "Al", "P", "Al", "Sb", "Al", "Sb", "Al", "P", "Al", "P", "Al", "P", "Al", "Sb", "Al", "P", "Al", "P", "Al", "P", "Al", "P", "Al", "P"], "positions_A": [[-0.154, 0.004, 1.15], [-0.033, 1.438, 3.038], [2.016, 2.759, 3.037], [2.023, 4.278, 1.077], [-0.013, -0.126, 4.852], [-0.032, 1.43, 6.959], [1.996, 3.041, 6.943], [2.025, 4.279, 4.909], [-0.044, 5.605, 1.166], [-0.035, 7.043, 3.032], [2.001, 8.29, 3.108], [2.011, 9.855, 1.042], [-0.019, 5.539, 4.838], [-0.021, 7.038, 6.967], [2.152, 8.469, 6.825], [2.022, 9.847, 4.895], [4.136, 0.035, 1.172], [4.025, 1.447, 3.04], [5.972, 2.824, 3.026], [5.966, 4.281, 1.082], [4.008, -0.1, 4.826], [4.024, 1.429, 6.958], [5.993, 3.109, 6.975], [5.969, 4.279, 4.916], [4.037, 5.72, 1.028], [4.025, 7.037, 3.021], [5.981, 8.416, 3.015], [5.965, 9.839, 1.074], [4.023, 5.656, 4.954], [4.041, 7.033, 6.953], [5.867, 8.589, 6.978], [5.971, 9.846, 4.924]]}}, "second_layer": {"material": "Ge", "cell": "four atoms", "unstrained_a_by_Vegards_law_A": 5.65, "mean_strain_in_plane_percent": 0.02, "strain_along_growth_axis_percent": 0.04, "mean_tensile_stress_in_plane_GPa": -0.0, "mean_bond_lengths_A": {"Ge–Ge": 2.447}, "band_gap_eV": {"HSE06": 0.806, "HSE06 with spin–orbit coupling": 0.711}, "HSE06_valleys_above_conduction_edge_eV": {"L": [0.0, 0.0, -0.0, -0.0], "Γ": [0.08], "Δ": [0.24, 0.24, 0.24], "X": [0.44, 0.44, 0.44]}, "r2SCAN_splitting_of_top_two_valence_bands_eV": 0.002, "structure_before_relaxing": {"cell_A": [[3.996, 0.0, 0.0], [0.0, 5.651, 0.0], [0.0, 0.0, 3.995]], "symbols": ["Ge", "Ge", "Ge", "Ge"], "positions_A": [[0.0, 0.0, 0.999], [0.0, 1.413, 2.996], [1.998, 2.826, 2.996], [1.998, 4.238, 0.999]]}, "structure_after_relaxing": {"cell_A": [[3.996, 0.0, 0.0], [0.0, 5.651, 0.0], [0.0, 0.0, 3.997]], "symbols": ["Ge", "Ge", "Ge", "Ge"], "positions_A": [[0.0, 0.0, 0.999], [-0.0, 1.413, 2.998], [1.998, 2.826, 2.998], [1.998, 4.238, 0.999]]}}, "superlattice_before_relaxing": {"cell_A": [[7.992, 0.0, 0.0], [0.0, 11.302, 0.0], [0.0, 0.0, 31.96]], "symbols": ["Al", "P", "Al", "As", "Al", "Sb", "Al", "P", "Al", "P", "Al", "Sb", "Al", "Sb", "Al", "P", "Al", "P", "Al", "P", "Al", "Sb", "Al", "P", "Al", "P", "Al", "P", "Al", "P", "Al", "P", "Al", "P", "Al", "As", "Al", "Sb", "Al", "P", "Al", "P", "Al", "Sb", "Al", "Sb", "Al", "P", "Al", "P", "Al", "P", "Al", "Sb", "Al", "P", "Al", "P", "Al", "P", "Al", "P", "Al", "P", "Ge", "Ge", "Ge", "Ge", "Ge", "Ge", "Ge", "Ge", "Ge", "Ge", "Ge", "Ge", "Ge", "Ge", "Ge", "Ge", "Ge", "Ge", "Ge", "Ge", "Ge", "Ge", "Ge", "Ge", "Ge", "Ge", "Ge", "Ge", "Ge", "Ge", "Ge", "Ge", "Ge", "Ge", "Ge", "Ge", "Ge", "Ge", "Ge", "Ge", "Ge", "Ge", "Ge", "Ge", "Ge", "Ge", "Ge", "Ge", "Ge", "Ge", "Ge", "Ge", "Ge", "Ge", "Ge", "Ge", "Ge", "Ge", "Ge", "Ge", "Ge", "Ge", "Ge", "Ge"], "positions_A": [[7.838, 0.004, 1.15], [7.959, 1.438, 3.038], [2.016, 2.759, 3.037], [2.023, 4.278, 1.077], [7.979, 11.176, 4.852], [7.96, 1.43, 6.959], [1.996, 3.041, 6.943], [2.025, 4.279, 4.909], [7.948, 5.605, 1.166], [7.957, 7.043, 3.032], [2.001, 8.29, 3.108], [2.011, 9.855, 1.042], [7.973, 5.539, 4.838], [7.971, 7.038, 6.967], [2.152, 8.469, 6.825], [2.022, 9.847, 4.895], [4.136, 0.035, 1.172], [4.025, 1.447, 3.04], [5.972, 2.824, 3.026], [5.966, 4.281, 1.082], [4.008, 11.202, 4.826], [4.024, 1.429, 6.958], [5.993, 3.109, 6.975], [5.969, 4.279, 4.916], [4.037, 5.72, 1.028], [4.025, 7.037, 3.021], [5.981, 8.416, 3.015], [5.965, 9.839, 1.074], [4.023, 5.656, 4.954], [4.041, 7.033, 6.953], [5.867, 8.589, 6.978], [5.971, 9.846, 4.924], [7.838, 0.004, 9.136], [7.959, 1.438, 11.024], [2.016, 2.759, 11.023], [2.023, 4.278, 9.063], [7.979, 11.176, 12.838], [7.96, 1.43, 14.946], [1.996, 3.041, 14.929], [2.025, 4.279, 12.895], [7.948, 5.605, 9.152], [7.957, 7.043, 11.018], [2.001, 8.29, 11.094], [2.011, 9.855, 9.028], [7.973, 5.539, 12.824], [7.971, 7.038, 14.953], [2.152, 8.469, 14.811], [2.022, 9.847, 12.881], [4.136, 0.035, 9.158], [4.025, 1.447, 11.026], [5.972, 2.824, 11.012], [5.966, 4.281, 9.068], [4.008, 11.202, 12.813], [4.024, 1.429, 14.944], [5.993, 3.109, 14.961], [5.969, 4.279, 12.902], [4.037, 5.72, 9.014], [4.025, 7.037, 11.007], [5.981, 8.416, 11.001], [5.965, 9.839, 9.06], [4.023, 5.656, 12.94], [4.041, 7.033, 14.939], [5.867, 8.589, 14.964], [5.971, 9.846, 12.91], [0.0, 0.0, 16.972], [0.0, 1.413, 18.97], [1.998, 2.826, 18.97], [1.998, 4.238, 16.972], [0.0, 0.0, 20.968], [0.0, 1.413, 22.967], [1.998, 2.826, 22.967], [1.998, 4.238, 20.968], [0.0, 0.0, 24.965], [0.0, 1.413, 26.964], [1.998, 2.826, 26.964], [1.998, 4.238, 24.965], [0.0, 0.0, 28.962], [0.0, 1.413, 30.961], [1.998, 2.826, 30.961], [1.998, 4.238, 28.962], [0.0, 5.651, 16.972], [0.0, 7.064, 18.97], [1.998, 8.477, 18.97], [1.998, 9.889, 16.972], [0.0, 5.651, 20.968], [0.0, 7.064, 22.967], [1.998, 8.477, 22.967], [1.998, 9.889, 20.968], [0.0, 5.651, 24.965], [0.0, 7.064, 26.964], [1.998, 8.477, 26.964], [1.998, 9.889, 24.965], [0.0, 5.651, 28.962], [0.0, 7.064, 30.961], [1.998, 8.477, 30.961], [1.998, 9.889, 28.962], [3.996, 0.0, 16.972], [3.996, 1.413, 18.97], [5.994, 2.826, 18.97], [5.994, 4.238, 16.972], [3.996, 0.0, 20.968], [3.996, 1.413, 22.967], [5.994, 2.826, 22.967], [5.994, 4.238, 20.968], [3.996, 0.0, 24.965], [3.996, 1.413, 26.964], [5.994, 2.826, 26.964], [5.994, 4.238, 24.965], [3.996, 0.0, 28.962], [3.996, 1.413, 30.961], [5.994, 2.826, 30.961], [5.994, 4.238, 28.962], [3.996, 5.651, 16.972], [3.996, 7.064, 18.97], [5.994, 8.477, 18.97], [5.994, 9.889, 16.972], [3.996, 5.651, 20.968], [3.996, 7.064, 22.967], [5.994, 8.477, 22.967], [5.994, 9.889, 20.968], [3.996, 5.651, 24.965], [3.996, 7.064, 26.964], [5.994, 8.477, 26.964], [5.994, 9.889, 24.965], [3.996, 5.651, 28.962], [3.996, 7.064, 30.961], [5.994, 8.477, 30.961], [5.994, 9.889, 28.962]]}, "superlattice_after_relaxing": {"cell_A": [[7.992, 0.0, 0.0], [0.0, 11.302, 0.0], [0.0, 0.0, 31.96]], "symbols": ["Al", "P", "Al", "As", "Al", "Sb", "Al", "P", "Al", "P", "Al", "Sb", "Al", "Sb", "Al", "P", "Al", "P", "Al", "P", "Al", "Sb", "Al", "P", "Al", "P", "Al", "P", "Al", "P", "Al", "P", "Al", "P", "Al", "As", "Al", "Sb", "Al", "P", "Al", "P", "Al", "Sb", "Al", "Sb", "Al", "P", "Al", "P", "Al", "P", "Al", "Sb", "Al", "P", "Al", "P", "Al", "P", "Al", "P", "Al", "P", "Ge", "Ge", "Ge", "Ge", "Ge", "Ge", "Ge", "Ge", "Ge", "Ge", "Ge", "Ge", "Ge", "Ge", "Ge", "Ge", "Ge", "Ge", "Ge", "Ge", "Ge", "Ge", "Ge", "Ge", "Ge", "Ge", "Ge", "Ge", "Ge", "Ge", "Ge", "Ge", "Ge", "Ge", "Ge", "Ge", "Ge", "Ge", "Ge", "Ge", "Ge", "Ge", "Ge", "Ge", "Ge", "Ge", "Ge", "Ge", "Ge", "Ge", "Ge", "Ge", "Ge", "Ge", "Ge", "Ge", "Ge", "Ge", "Ge", "Ge", "Ge", "Ge", "Ge", "Ge"], "positions_A": [[7.836, 0.028, 1.071], [7.964, 1.345, 3.044], [2.009, 2.66, 3.047], [1.995, 4.171, 1.094], [7.981, 11.075, 4.834], [7.962, 1.342, 6.932], [1.996, 2.954, 6.907], [2.027, 4.204, 4.889], [7.941, 5.571, 1.046], [7.96, 6.95, 2.977], [2.0, 8.207, 3.078], [1.995, 9.845, 1.048], [7.975, 5.46, 4.799], [7.973, 6.956, 6.935], [2.155, 8.384, 6.807], [2.026, 9.756, 4.873], [4.152, 0.015, 1.047], [4.026, 1.35, 2.996], [5.985, 2.721, 3.027], [5.996, 4.159, 1.08], [4.01, 11.113, 4.789], [4.024, 1.344, 6.923], [5.996, 3.02, 6.938], [5.969, 4.204, 4.891], [4.045, 5.566, 1.089], [4.027, 6.949, 3.036], [5.989, 8.333, 2.994], [5.997, 9.812, 1.088], [4.023, 5.581, 4.962], [4.042, 6.952, 6.95], [5.866, 8.502, 6.946], [5.97, 9.757, 4.9], [7.837, -0.081, 9.109], [7.957, 1.357, 10.992], [2.015, 2.67, 10.962], [2.023, 4.192, 9.017], [7.986, 11.072, 12.788], [7.996, 1.343, 14.884], [1.996, 3.006, 14.859], [2.022, 4.193, 12.81], [7.95, 5.518, 9.12], [7.954, 6.953, 10.994], [2.001, 8.196, 11.077], [2.009, 9.769, 9.014], [7.98, 5.452, 12.808], [7.997, 7.026, 14.911], [2.153, 8.52, 14.898], [2.019, 9.754, 12.86], [4.135, -0.05, 9.128], [4.028, 1.366, 11.0], [5.974, 2.746, 10.957], [5.968, 4.197, 9.02], [4.0, 11.098, 12.772], [3.99, 1.345, 14.903], [5.995, 2.989, 14.873], [5.968, 4.194, 12.842], [4.037, 5.629, 8.99], [4.027, 6.95, 10.975], [5.982, 8.328, 10.934], [5.964, 9.759, 9.01], [4.007, 5.567, 12.903], [3.994, 7.003, 14.866], [5.842, 8.512, 14.864], [5.972, 9.761, 12.819], [0.001, -0.052, 17.089], [0.001, 1.512, 18.976], [2.009, 2.934, 18.962], [2.017, 4.325, 16.935], [-0.001, 0.114, 20.993], [-0.002, 1.509, 23.0], [1.999, 2.919, 23.002], [1.992, 4.319, 20.988], [0.0, 0.088, 24.992], [0.005, 1.493, 26.996], [1.998, 2.919, 27.016], [1.998, 4.331, 25.007], [-0.003, 0.105, 29.011], [-0.04, 1.469, 31.043], [1.998, 2.838, 30.98], [1.997, 4.337, 29.024], [0.001, 5.673, 17.141], [-0.0, 7.173, 19.048], [1.998, 8.572, 19.009], [2.033, 9.886, 16.961], [-0.001, 5.737, 21.017], [-0.002, 7.152, 23.006], [1.997, 8.565, 22.981], [1.994, 9.993, 20.995], [-0.001, 5.743, 25.001], [0.006, 7.161, 26.988], [1.997, 8.582, 26.973], [1.999, 9.98, 24.974], [-0.011, 5.751, 28.977], [-0.029, 7.056, 31.03], [1.997, 8.405, 30.85], [1.998, 9.979, 28.978], [3.994, 0.011, 17.151], [3.997, 1.524, 19.043], [5.984, 2.933, 18.963], [5.976, 4.325, 16.939], [3.996, 0.096, 21.023], [3.997, 1.508, 23.013], [5.992, 2.921, 23.0], [5.999, 4.318, 20.986], [3.995, 0.089, 25.0], [3.989, 1.494, 26.998], [5.992, 2.898, 27.006], [5.992, 4.328, 25.007], [3.998, 0.104, 29.007], [4.034, 1.469, 31.034], [5.993, 2.932, 30.974], [5.993, 4.348, 28.979], [3.997, 5.779, 16.959], [3.996, 7.178, 18.979], [5.993, 8.574, 19.0], [5.959, 9.887, 16.94], [3.997, 5.725, 20.96], [3.997, 7.15, 22.966], [5.995, 8.57, 23.0], [5.998, 9.99, 20.998], [3.996, 5.747, 24.982], [3.989, 7.159, 26.986], [5.993, 8.565, 27.023], [5.992, 9.976, 25.013], [4.005, 5.752, 28.988], [4.024, 7.054, 31.056], [5.994, 8.533, 31.011], [5.993, 9.991, 29.027]]}, "run_times": ["r²SCAN+rVV10 relaxation of a strained layer in VASP, 2 runs (4 to 32 atoms): 121 to 1,031 s each on 16 vCPUs (AMD EPYC, Intel Xeon).", "r²SCAN and HSE06 levels of a strained layer in VASP, 2 runs (4 to 32 atoms): 413 to 1,226 s each on 16 vCPUs (AMD EPYC).", "r²SCAN levels of a strained layer, without and with spin–orbit coupling, in VASP, 2 runs (4 to 32 atoms): 45 to 327 s each on 16 vCPUs (AMD EPYC, Intel Xeon).", "r²SCAN relaxation of the superlattice in VASP (128 atoms): 2,775 s on 60 vCPUs (AMD EPYC)."]}